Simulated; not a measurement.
{"formula": "Cu2ZnGeSe4", "space_group": "I-42m", "property": "point defect", "of": {"defect": "Zn on Ge's site"}, "method": {"name": "HSE06 supercell at one k-point, with the atoms relaxed from where r²SCAN left them after a search in PBEsol, and corrected for its size", "program": "VASP 6.6.1, with our DFT code for the band gap and the permittivities, our DFT code for the step to the valence-band top and the gap's change on relaxing, and pydefect 0.10.1 for the correction", "known_error": "This sort of defect wasn't checked systematically, but donors' levels deeper than 0.1 eV were 0.3 eV from measured ones on average, and anion vacancies' 0.5 eV; those tests had no relaxation in the hybrid and no host whose gap r²SCAN closes. Any check of this hybrid's levels against measurement, here or in the notes, used r²SCAN's step from the supercell's highest filled level to the valence-band top. None was repeated with the hybrid's own step, which is used here. That step is calculated in our DFT code, and is taken to be the same in VASP."}, "notes": ["Charges from +2 to −2 were calculated, in a supercell of 48 atoms whose images lie 10.4 Å apart. There, at one mean-value k-point, away from Γ, VASP relaxed 14 defect structures with PBEsol, and then, with r²SCAN, the best at each charge that the defect held. A relaxation stops, often at its first step in the second functional, once it is predicted to gain under 4 meV more in the first or 8 meV in the second, and that gain is counted. One that runs out of steps may have up to 50 meV left. The size correction (after Kumagai and Oba) uses a static permittivity of 12.8 to 13.3 by axis, from our DFT code's perturbation theory with r²SCAN. That functional gives this crystal a direct gap of only 0.09 eV, so the permittivity is a rough one, from a coarse k-mesh that avoids the points of high symmetry.", "Only the nearest neighbours are listed, so longer bonds may be left out.", "The remaining notes are on the crystal's structure and ground state.", "Another structure of this formula, one from our own calculations in space group I-4, lies 5 meV per atom below the crystal.", "r²SCAN puts Cu's and Ag's filled d levels too high, so such a compound's gap is typically 0.6 to 1.1 eV too narrow, and can close."], "caution": "Some of these results are doubtful; see the notes after them.", "values": {"host_band_gap_eV": 0.92, "stable_charges": [0, -1, -2], "further_charges_may_be_stable": true, "transition_levels": [{"charges": "0/-1", "above_valence_band_eV": null, "below_conduction_band_eV": null}, {"charges": "-1/-2", "above_valence_band_eV": 0.42, "below_conduction_band_eV": 0.5}], "capture_of_a_carrier": {"charge_before": -1, "captures": "electron", "zero_phonon_line_eV": 0.5, "relaxation_energy_eV": 0.09, "mean_phonon_energy_meV": null, "huang_rhys_factor": null, "classical_barrier_to_nonradiative_capture_eV": null, "emission_peak_if_radiative_eV": 0.41, "emission_width_at_300_K_eV": 0.16}}, "structure": {"cell": {"a": 5.58, "c": 11.187}, "sites": [["Cu", "4d", 0, 0.5, 0.25], ["Zn", "2a", 0, 0, 0], ["Ge", "2b", 0, 0, 0.5], ["Se", "8i", 0.2451, 0.2451, 0.3709]], "relaxed_in": "r²SCAN", "starting_structure": "a calculated one from the Materials Project"}, "ground_state": {"method": "r²SCAN", "program": "our DFT code", "energy_above_hull_meV_per_atom": 8, "magnetic_order": "none"}, "notes_on_the_results": {"notes": ["VASP then relaxed the perfect cell and three of the defect's structures in HSE06, on the same lattice. The perfect cell's atoms moved by up to 0.04 Å, which gained 0.13 eV, and the defect's structures were given the same moves beforehand. The valence-band top is the perfect cell's highest level, moved by HSE06's own step from its k-point to the true top. The gap of 0.92 eV is HSE06's by our DFT code on r²SCAN's structure, plus the 0.12 eV by which relaxing widened it in the crystal's own cell. The step from the perfect cell's highest filled level to the valence-band top is 0.37 eV, by two HSE06 runs in our DFT code: the relaxed perfect supercell at its one k-point, and the crystal's own cell on a k-mesh, with its atoms given that part of the supercell's moves which keeps the crystal's symmetry. Having only one k-point shifts that level, usually downwards through the exact exchange, and counting the step from it cancels that error.", "With r²SCAN, VASP also ran the states that are stable or nearly so in a larger supercell, of 128 atoms whose images lie 15.8 Å apart, but at a charge of −1, a carrier that was held in the first cell didn't stay localised there. So they all keep the first cell's energies, of which that state's is less sure than usual.", "As the Fermi level rises through the gap, the defect's charge goes from 0 to −1, then −2. (0/−1) isn't settled: at a charge of 0, a further hole may well be held like the one before it, but this method can't show by how much. (−1/−2) lies 0.42 eV above the valence-band top and 0.50 eV below the conduction-band bottom. It isn't known whether the defect can turn positive.", "Counting from the valence-band top, the study from r²SCAN's energies, in HSE06's gap of 0.80 eV on r²SCAN's structure, has (0/−1) not settled; (−1/−2) at 0.75 eV. Not all of that study's levels are settled.", "At a charge of −2, it has 4 Se at 2.44 Å, where Ge had 4 Se at 2.38 Å. At a charge of −1, with one unpaired electron and 70% of the atoms' spin on three Se and four Cu, it has 4 Se at 2.44 Å, where Ge had 4 Se at 2.38 Å.", "The defect's own relaxation in HSE06 gained 0.02 eV at 0, 0.02 eV at −1 and 0.02 eV at −2.", "At a charge of −1 the defect can capture an electron from the conduction-band bottom, which frees 0.50 eV. The atoms then move, by 0.9 amu^½ Å in mass-weighted distance, and give 0.09 eV to phonons, so the emission peaks at 0.41 eV. Of that relaxation, 0.05 eV is the correction for the cell's size, mostly for the ions' polarisation beyond it. The motion and its forces are only those within the cell. They relax too little within the cell for the phonons' energy to be told from noise, but by a classical estimate the band is 0.16 eV wide at half its height at 300 K. As it came, that energy is 26 meV, for a Huang–Rhys factor of 3.5, which is only for information. The two states' parabolas cross 0.46 eV up, which is the classical barrier to capture without light. Any error in HSE06's gap passes into these energies. With so little relaxation the barrier can't be told from noise either. In our one test, HSE06 put the emission of C in GaN 0.6 eV too low.", "These further numbers aren't settled. By HSE06's own states, at 0, −1 and −2, (0/−1) lies 0.04 eV inside the valence band. The energy of so spread a hole depends on the cell. At its one k-point, the perfect crystal's highest filled level lies 0.37 eV below the valence-band top, and the hole gains up to 0.13 eV by exchange with itself."]}, "run_times": {"this_property": ["Our DFT code, r²SCAN single point (8 atoms, 75 k-points): 7 s on 4 vCPUs (AMD EPYC).", "Our DFT code, HSE06 single point with band energies, 2 runs (8 atoms, 5×5×5 k-mesh): 74 s (bands at 2 k-points) and 80 s (bands at 3 k-points) on 16 vCPUs (AMD EPYC).", "Our DFT code, HSE06 single point (8 atoms, 5×5×5 k-mesh): 39 s on 16 vCPUs (AMD EPYC).", "Our DFT code, r²SCAN single point with band energies (8 atoms, 147 k-points, bands at 4 k-points): 9 s on 4 vCPUs (AMD EPYC).", "Our DFT code, r²SCAN DFPT permittivity and Born charges with their ground state (8 atoms, 75 k-points): 11 min on 4 vCPUs (AMD EPYC).", "Our DFT code, r²SCAN DFPT Γ-point phonons with their ground state (8 atoms, 75 k-points): 12 min on 16 vCPUs (AMD EPYC).", "pydefect, finite-size charge corrections, 17 runs: 1 to 3 s each on 4 vCPUs (AMD EPYC), summing to 39 s.", "Our DFT code, HSE06 single point of the perfect supercell for the step to the valence-band top (48 atoms, 1 k-point): 35 s on 16 vCPUs (Intel Xeon).", "Our DFT code, HSE06 single point with band edges, on the relaxed atoms, for the step to the valence-band top (8 atoms, 125 k-points): 43 s on 16 vCPUs (Intel Xeon).", "Our DFT code, HSE06 single point with band edges for the step to the valence-band top (8 atoms, 125 k-points): 14 s on 16 vCPUs (Intel Xeon).", "Its runs, timed or not, include those on the perfect crystal, and the semilocal search for the defect's structures."]}}